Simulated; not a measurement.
{"formula": "CoAs2", "space_group": "P2_1/c", "property": "infrared spectrum", "method": {"name": "r²SCAN, from the harmonic vibrations at Γ and the Born charges", "program": "dft", "known_error": "In our tests of r²SCAN on 200 measured infrared and Raman lines of 41 crystals, half of the frequencies were within 1.6% and nine in ten within 7%, soft ones worst, but no intensity was compared with a measurement."}, "notes": ["By symmetry, the optical modes are 9Ag + 9Bg, seen in Raman spectra alone; and 8Au + 7Bu, seen in infrared spectra alone.", "Only a few kinds of bond are examined in naming a mode's motion, so it may also stretch others.", "The lines are at their harmonic, transverse frequencies. Stability away from Γ wasn't calculated. Intensities are areas, averaged over directions and for a mole of the formula as it's written. A relative one has the largest as 100, and is null where symmetry forbids the line. Brackets give the direction of the field that is absorbed. Only the main shares of the kinetic energy are given."], "caution": "The crystal's structure or ground state is in some doubt; see the notes after the results.", "structure": {"cell": {"a": 5.886, "b": 5.847, "c": 5.937, "beta": 115.78}, "sites": [["Co", "4e", 0.2286, 0.0012, 0.2157], ["As", "4e", 0.1571, 0.1344, 0.8259], ["As", "4e", 0.3459, 0.6324, 0.1335]], "relaxed_in": "r²SCAN", "starting_structure": "a measured one from the Crystallography Open Database"}, "values": {"infrared_active_lines": 15, "strongest_line_cm-1": null}, "ground_state": {"method": "r²SCAN", "program": "dft", "energy_above_hull_meV_per_atom": 0, "magnetic_order": "none"}, "notes_on_the_results": {"notes": ["In r²SCAN the least direct gap is only 0.30 eV, just under our limit of 0.3 eV, below which the response to a field may not be converged. So the spectrum's numbers are only as calculated, and none but the number of lines counts as a value.", "The Born charges, as means over directions and each element's atoms, are −5.23 for Co and 2.61 for As. A line's dipole needn't follow from the mean Born charges, since their principal values run from 1.69 to 3.32 for As.", "The highest longitudinal wave lies at 344 cm⁻¹.", "The remaining notes are on the crystal's structure and ground state.", "In r²SCAN, a gap as narrow as this crystal's is often half the real one, or less."]}, "run_times": {"this_property": ["r²SCAN DFPT Γ-point phonons, permittivity and Born charges with their ground state (12 atoms, 192 k-points, 800-point k-mesh for the density and further k-points of its own for the field's response): 4.1 min on 16 vCPUs (AMD EPYC)."]}}